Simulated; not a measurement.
{"formula": "La2Ag2Sn3", "space_group": "Cmcm", "property": "Mössbauer parameters", "of": {"nucleus": "119Sn"}, "method": {"name": "r²SCAN", "program": "dft", "known_error": "In our tests its isomer shifts missed 27 measured ones by 0.12 mm/s on average, and its splittings were typically a quarter off, and too large for tin(II)."}, "notes": ["The parameters are for atoms at rest. Velocities are for the γ ray of 23.87 keV. The splitting has the sign of eQVzz, for the excited level's tabulated quadrupole moment Q of −132 mb (Stone, IAEA, INDC(NDS)-0833, 2021). A site's number counts its element's sites in the structure's order.", "The isomer shift is against CaSnO₃ or SnO₂, from the density at the nucleus by a straight line that is fitted to the measured shifts of 27 sites. How well it ranks similar crystals hasn't been tested.", "Spin–orbit coupling is left out, which can move the gradients at and beside Sn. In our tests it moved some heavy elements' by next to nothing, and Bi's in Bi₂Se₃ by over half.", "Where the asymmetry is near 1, the signs and Vzz's axis say little."], "structure": {"cell": {"a": 4.799, "b": 20.461, "c": 7.526}, "sites": [["La", "4c", 0, 0.0496, 0.25], ["La", "4c", 0, 0.8415, 0.25], ["Ag", "8f", 0, 0.3056, 0.5573], ["Sn", "4c", 0, 0.2201, 0.25], ["Sn", "8f", 0, 0.4344, 0.0594]], "relaxed_in": "r²SCAN", "starting_structure": "a calculated one from the Alexandria database"}, "values": {"sites": {"Sn1": {"isomer_shift_mm_per_s": 1.77, "quadrupole_splitting_mm_per_s": -0.89, "Vzz_1e21_V_per_m2": 9.58, "asymmetry": 0.86, "Vzz_axis": "along c"}, "Sn2": {"isomer_shift_mm_per_s": 1.9, "quadrupole_splitting_mm_per_s": 1.29, "Vzz_1e21_V_per_m2": -15.4, "asymmetry": 0.21, "Vzz_axis": "along a"}}, "mean_isomer_shift_mm_per_s": 1.86}, "ground_state": {"method": "r²SCAN", "program": "dft", "energy_above_hull_meV_per_atom": 9, "magnetic_order": "none"}, "notes_on_the_results": {"notes": ["By Löwdin's projections, Sn1's valence shell holds 1.49 s and 3.35 p electrons, of which the p orbital along the axis of Vzz holds 1.06 electrons, and the two across it 1.14 each on average; Sn2's valence shell holds 1.37 s and 2.96 p electrons, of which the p orbital along the axis of Vzz holds 1.13 electrons, and the two across it 0.91 each on average. These counts move charge from anions to cations, so they compare only between sites with like neighbours, and to about 0.03 electron. In our tests such counts followed large changes of a gradient, but not always those of about 10%. In a few test crystals an s electron was worth about +3.6 mm/s of shift, and a p electron −0.4."]}, "run_times": {"this_property": ["r²SCAN single point with electric field gradients, 2 runs (14 atoms): 19 s (288 k-points) and 26 s (560 k-points) on 16 vCPUs (AMD EPYC).", "r²SCAN single point (14 atoms, 288 k-points): 19 s on 16 vCPUs (AMD EPYC).", "Together these used 17 vCPU-minutes."]}}